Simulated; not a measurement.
{"formula": "K4AuBi", "space_group": "C2/c", "property": "electric field gradients and quadrupole couplings", "method": {"name": "r²SCAN", "program": "dft", "known_error": "These runs use's own PAW data, which differ from the ground state's."}, "notes": ["Spin–orbit coupling is left out, which can move the gradients at and beside Au and Bi. In our tests it moved some heavy elements' by next to nothing, and Bi's in Bi₂Se₃ by over half.", "The remaining notes are on the crystal's structure and ground state.", "The ground state's two gaps alone don't show whether spin–orbit coupling has inverted the bands.", "Without spin–orbit coupling, the gap in r²SCAN of a compound of Pb, Bi or Po can be far wider than the real one, as it is in PbTe and Bi₂Te₃.", "With spin–orbit coupling a gap in r²SCAN is usually too narrow, unless the bands are inverted, so it needn't be nearer the real one than the gap without."], "caution": "Some of these results are doubtful; see the notes after them.", "structure": {"cell": {"a": 9.96, "b": 15.713, "c": 6.547, "beta": 109.09}, "sites": [["K", "8f", 0.1224, 0.1728, 0.0676], ["K", "8f", 0.1889, 0.433, 0.344], ["Au", "4e", 0, 0.0006, 0.25], ["Bi", "4e", 0, 0.6408, 0.25]], "relaxed_in": "r²SCAN", "starting_structure": "a calculated one from the Alexandria database"}, "values": {"sites": {"K1": {"Vzz_1e21_V_per_m2": 2.62, "asymmetry": 0.84, "isotope": "39K", "quadrupole_coupling_size_MHz": 3.83, "highest_NQR_line_MHz": 2.13}, "K2": {"Vzz_1e21_V_per_m2": 0.72, "asymmetry": 0.53, "isotope": "39K", "quadrupole_coupling_size_MHz": 1.05, "highest_NQR_line_MHz": 0.548}, "Au": {"Vzz_1e21_V_per_m2": -23.4, "asymmetry": 0.11, "isotope": "197Au", "quadrupole_coupling_size_MHz": 310, "highest_NQR_line_MHz": 155}, "Bi": {"Vzz_1e21_V_per_m2": 13.2, "asymmetry": 0.32, "Vzz_axis": "at 75° to its shortest bond (to K)", "isotope": "209Bi", "quadrupole_coupling_size_MHz": 135, "highest_NQR_line_MHz": 22.3}}}, "ground_state": {"method": "r²SCAN", "program": "dft", "energy_above_hull_meV_per_atom": 45, "magnetic_order": "none"}, "notes_on_the_results": {"notes": ["The gradients are for atoms at rest. Vzz is the tensor's principal value of largest size. A coupling is the size of eQVzz/h, for the isotope's tabulated quadrupole moment Q (Stone, IAEA, INDC(NDS)-0833, 2021, and for Bi arXiv:2503.19488). A site's number counts its element's sites in the structure's order.", "By Löwdin's projections in the DFT code, Bi's p orbital along the axis of Vzz holds 1.54 electrons, and the two across it 1.55 each on average. These counts move charge from anions to cations, so they compare only between sites with like neighbours, and to about 0.03 electron. In our tests an imbalance of under 0.2 electron followed the gradient poorly.", "The gradient at Au is less sure than the known error says. Those of linear gold(I) were 11 to 38% too small, and those of square-planar gold(III) up to 1.9 mm/s off, most of all where the measured one is near zero.", "Where the asymmetry is near 1, Vzz's sign and axis say little."]}, "run_times": {"this_property": ["r²SCAN single point with electric field gradients (12 atoms, 192 k-points): 2.0 min on 4 vCPUs (Intel Xeon).", "r²SCAN single point (12 atoms, 192 k-points): 27 s on 16 vCPUs (Intel Xeon).", "Together these used 15 vCPU-minutes."]}}